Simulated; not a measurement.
{"material": "amorphous SiO₂/largely crystalline HfO₂ with an oxide layer of 50% Ga and 50% Tc", "family": "dipole layers between amorphous silica and largely crystalline hafnia", "design": {"dopant": "Ga", "codopant": "Tc", "share": 50}, "added_cations_1e14_per_cm2": {"Ga": 3.63, "Tc": 3.63}, "method": "Learned potentials made this structure. NEP89 quenched the two films, and PET-MAD relaxed them, and then, with every mass set to 25 u, melted the middle of the stack at 5000 K, held it at 3200 K for 4.5 ps, cooled it to 1400 K in 9 ps and then to 100 K, and relaxed it. r²SCAN at 500 eV (PAW, Γ point, dipole correction) then relaxed it for up to 12 steps, towards 0.12 eV/Å. Atoms tagged 0 stayed where the potentials put them, and those tagged 2 moved as one body. The undoped stacks' and crystalline oxides' values were calculated beforehand in the DFT code, with the same PAW files. A threshold shift is the vacuum step of a blank, which is the same stack with a layer of HfO₂, less this stack's. In trials with Tc alone, no chain of bonds joined the silica to the hafnia in 8 of 11 cells. The shift of such a cell is that of two separate faces with the oxide between them, and not of a bonded gate stack.", "check_against_measurements": "This method missed its check: for six elements, differences between mean shifts were 0.32 V off, where 0.25 was allowed and predicting no change gives 0.44. That supports a large change's direction, and not its size. The other quantities are unchecked. No measured shift was compared for Ga. No measured shift was compared for Tc.", "limits": "There is no silicon channel, gate metal or fixed charge, and the layer was put at the interface by hand. The potentials have no explicit long-range electrostatics. PET-MAD's energies favour large dipoles more than r²SCAN's do, so it probably exaggerates differences between layers. The slab's free faces can set its gap. The melt's height is fixed by an assumed volume for each oxide, which the added thickness mostly repeats.", "note": "This is one small glass. Its step scatters from glass to glass by 0.6 to 1.2 V, depending on the layer, so only the mean of many is a prediction. A state's shares are as the DFT code divides it among the atoms, and another division would give other shares.", "zero_of_the_shifts": "The blank only adds HfO₂ to HfO₂, which should shift nothing, yet its vacuum step lies 0.26 ± 0.05 V from that of the stack with no layer, for an unknown cause. So the zero of these shifts is unsure by about that much, and those from the blank were mostly more negative than the measured ones. This layer's mean shift is negative from the blank and positive from the stack with no layer, so the calculation doesn't show which way it moves a threshold.", "threshold_shift_of_all_cells_V": {"mean": -0.066, "standard_error": 0.079, "cells": 108, "mean_from_the_stack_with_no_layer": 0.228}, "left_out_of_the_mean_because": "the gap was under 0.2 eV", "r2SCAN": {"vacuum_step_hafnia_less_silica_eV": -2.877, "slab_gap_eV": 0.038, "highest_filled_state_shares": {"O": 0.96, "Si": 0.03, "Hf": 0.0, "Tc": 0.0, "Ga": 0.01}, "lowest_empty_state_shares": {"O": 0.46, "Si": 0.0, "Hf": 0.04, "Tc": 0.51, "Ga": 0.0}, "threshold_shift_V": 1.582, "largest_force_left_eV_per_angstrom": 0.087, "dopants": {"Ga": {"effective_coordination_number": 4.04, "oxygen_bond_angstrom": 1.86, "share_of_its_oxygens_on_Si": 0.27, "share_of_its_oxygens_on_Hf": 0.53}, "Tc": {"effective_coordination_number": 4.3, "oxygen_bond_angstrom": 1.746, "share_of_its_oxygens_on_Si": 0.06, "share_of_its_oxygens_on_Hf": 0.56}}, "Si_O_Si_bridges": 44, "oxygens_on_one_Si": 8, "O_O_bonds": 0}, "structure_from_the_learned_potentials": {"cell_angstrom": [10.5, 10.5, 31.0], "elements": "O O Si O O O O Si O O O Si O O O Si O Si Si O O O O O O O Si O Si Si O O O Si O O Si O Si O Si O O O O Si O O Si O Si O O O O Si O O Si O O Si Si O O Si Si O Si Si O O O O Hf O O O O O O O O O Hf Hf O Hf Hf O O Hf O Hf O O O Hf O Hf Hf O O O O O O Hf Hf O O O Hf Hf O O Hf O Hf O O Hf O O O Hf O O O O Hf Hf O Hf O O O Hf O O O O Hf Hf O O O Tc O O O O O O O O O Ga O Ga Tc O O Tc Tc Ga O O O O Ga O", "tags": "1000100110000110010010110010011010101111100110011111001110000100111100112212111222122212111221121121212122212211121212112222122111122211211121211111111111111111111111111111", "positions_angstrom": [[6.453, 8.979, 10.165], [10.329, 9.98, 5.709], [3.38, 1.358, 6.412], [6.757, 5.049, 8.606], [0.62, 9.355, 10.276], [6.169, 8.656, 5.909], [4.841, 9.188, 8.091], [3.636, 9.118, 12.024], [5.483, 5.263, 12.996], [3.032, 5.545, 5.484], [8.821, 7.913, 5.785], [7.364, 7.682, 6.452], [7.902, 3.769, 6.637], [8.549, 7.28, 10.387], [3.578, 1.907, 10.818], [0.332, 0.782, 6.528], [10.494, 8.426, 7.818], [4.325, 2.026, 9.393], [10.331, 9.633, 8.907], [9.469, 2.91, 8.633], [9.216, 5.786, 12.72], [4.723, 3.605, 9.233], [5.403, 6.097, 10.571], [5.482, 0.856, 9.501], [10.488, 4.592, 6.929], [1.016, 7.548, 5.518], [10.299, 3.412, 9.949], [3.54, 8.05, 6.146], [9.413, 3.357, 7.073], [5.635, 6.658, 12.127], [0.556, 4.187, 16.611], [0.295, 0.471, 8.131], [0.664, 2.295, 10.669], [10.304, 8.426, 6.187], [4.533, 7.812, 12.481], [1.853, 0.997, 6.092], [0.54, 9.332, 11.921], [7.118, 7.292, 12.469], [3.822, 1.652, 12.421], [7.636, 3.682, 13.234], [9.09, 4.146, 12.588], [9.912, 2.078, 6.205], [6.963, 6.157, 6.149], [6.45, 3.775, 11.025], [0.797, 4.624, 9.39], [3.625, 4.202, 6.25], [1.872, 6.428, 7.65], [2.064, 8.819, 12.324], [7.816, 8.423, 9.498], [3.877, 9.342, 10.432], [5.808, 4.665, 9.856], [2.468, 2.053, 13.166], [3.558, 1.579, 8.019], [3.666, 2.724, 5.561], [9.179, 3.981, 10.969], [5.167, 9.754, 9.558], [4.144, 0.045, 12.674], [4.324, 0.111, 5.945], [2.386, 6.914, 6.166], [5.187, 4.408, 6.618], [7.48, 7.823, 8.052], [8.703, 7.157, 12.021], [4.714, 9.126, 6.49], [2.556, 3.998, 7.474], [9.837, 8.281, 12.39], [9.681, 3.214, 16.916], [6.135, 3.792, 12.618], [3.508, 8.42, 17.629], [6.7, 4.818, 6.995], [1.29, 4.928, 7.885], [10.248, 3.291, 13.299], [8.759, 9.723, 9.293], [6.37, 5.68, 25.452], [1.12, 8.434, 23.691], [2.872, 3.102, 20.212], [1.112, 5.706, 23.5], [9.922, 7.1, 21.6], [7.656, 4.716, 19.706], [2.889, 5.926, 16.929], [4.624, 8.436, 23.679], [4.623, 0.46, 23.494], [6.371, 0.43, 25.447], [6.272, 2.742, 18.583], [2.868, 5.681, 25.445], [9.873, 9.554, 23.989], [8.119, 1.716, 25.084], [4.592, 9.25, 20.056], [8.119, 6.965, 25.081], [1.145, 0.514, 21.365], [2.816, 9.702, 21.821], [1.157, 4.31, 20.037], [4.62, 1.718, 25.078], [4.619, 3.184, 23.689], [4.514, 0.382, 21.357], [9.668, 2.748, 18.486], [9.87, 8.118, 25.516], [1.293, 9.694, 19.698], [8.206, 0.264, 21.243], [6.368, 8.121, 25.503], [7.672, 5.816, 17.788], [4.62, 6.97, 25.073], [8.916, 9.494, 15.038], [6.368, 2.871, 25.513], [10.06, 1.724, 21.756], [1.116, 3.181, 23.688], [9.867, 5.676, 25.452], [8.126, 8.43, 23.691], [9.973, 8.428, 19.97], [9.866, 4.3, 23.981], [9.867, 2.869, 25.509], [10.126, 9.17, 17.567], [9.721, 4.628, 21.765], [8.103, 6.193, 21.247], [2.867, 4.302, 23.981], [10.018, 9.699, 21.817], [2.874, 8.12, 25.502], [2.803, 8.293, 20.166], [9.874, 0.428, 25.46], [9.964, 3.138, 20.429], [4.028, 1.362, 19.534], [2.868, 2.87, 25.508], [2.873, 9.553, 23.977], [8.126, 0.455, 23.503], [4.621, 5.705, 23.496], [6.211, 7.026, 21.053], [1.118, 1.717, 25.08], [2.875, 0.429, 25.445], [2.822, 1.751, 21.683], [1.13, 7.148, 19.75], [6.342, 10.081, 21.928], [4.579, 5.815, 21.347], [6.37, 4.302, 23.983], [8.117, 3.177, 23.689], [1.117, 6.967, 25.08], [2.899, 4.482, 21.826], [6.426, 4.625, 21.831], [8.118, 5.705, 23.499], [1.097, 5.88, 21.366], [2.857, 7.031, 21.727], [3.01, 3.793, 15.241], [1.116, 0.458, 23.499], [6.389, 7.671, 18.244], [6.377, 9.553, 23.978], [0.149, 0.781, 18.167], [5.814, 5.363, 17.284], [2.916, 3.32, 17.941], [10.039, 1.715, 16.407], [2.35, 4.328, 16.664], [8.494, 4.259, 16.753], [8.853, 6.756, 19.249], [7.991, 2.344, 20.631], [6.738, 0.062, 19.424], [3.908, 6.634, 19.524], [4.682, 4.193, 20.011], [1.992, 0.25, 17.048], [1.169, 1.807, 19.666], [8.059, 8.706, 20.646], [5.502, 0.982, 18.534], [4.87, 0.32, 16.893], [4.828, 6.682, 17.979], [3.408, 9.846, 16.632], [0.229, 0.229, 12.61], [9.405, 0.135, 19.512], [6.425, 3.314, 20.249], [9.676, 8.388, 16.02], [0.766, 1.977, 12.477], [0.582, 7.868, 15.271], [5.711, 2.197, 21.382], [5.105, 2.569, 12.949], [3.351, 9.349, 15.054], [6.378, 8.645, 19.84], [8.607, 7.04, 16.344]]}, "structure_after_r2SCAN": {"cell_angstrom": [10.5, 10.5, 31.0], "elements": "O O Si O O O O Si O O O Si O O O Si O Si Si O O O O O O O Si O Si Si O O O Si O O Si O Si O Si O O O O Si O O Si O Si O O O O Si O O Si O O Si Si O O Si Si O Si Si O O O O Hf O O O O O O O O O Hf Hf O Hf Hf O O Hf O Hf O O O Hf O Hf Hf O O O O O O Hf Hf O O O Hf Hf O O Hf O Hf O O Hf O O O Hf O O O O Hf Hf O Hf O O O Hf O O O O Hf Hf O O O Tc O O O O O O O O O Ga O Ga Tc O O Tc Tc Ga O O O O Ga O", "tags": "1000100110000110010010110010011010101111100110011111001110000100111100112212111222122212111221121121212122212211121212112222122111122211211121211111111111111111111111111111", "positions_angstrom": [[6.45, 8.974, 10.173], [10.329, 9.98, 5.709], [3.38, 1.358, 6.412], [6.757, 5.049, 8.606], [0.64, 9.369, 10.272], [6.169, 8.656, 5.909], [4.841, 9.188, 8.091], [3.638, 9.119, 12.004], [5.486, 5.276, 13.0], [3.032, 5.545, 5.484], [8.821, 7.913, 5.785], [7.364, 7.682, 6.452], [7.902, 3.769, 6.637], [8.532, 7.258, 10.366], [3.566, 1.913, 10.812], [0.332, 0.782, 6.528], [10.494, 8.426, 7.818], [4.325, 2.025, 9.378], [10.331, 9.633, 8.907], [9.469, 2.91, 8.633], [9.22, 5.79, 12.704], [4.723, 3.605, 9.233], [5.392, 6.101, 10.568], [5.481, 0.86, 9.518], [10.488, 4.592, 6.929], [1.016, 7.548, 5.518], [10.295, 3.419, 9.933], [3.54, 8.05, 6.146], [9.413, 3.357, 7.073], [5.636, 6.664, 12.108], [0.57, 4.419, 16.293], [0.295, 0.471, 8.131], [0.648, 2.292, 10.683], [10.304, 8.426, 6.187], [4.54, 7.821, 12.482], [1.853, 0.997, 6.092], [0.553, 9.321, 11.898], [7.122, 7.287, 12.463], [3.825, 1.66, 12.401], [7.636, 3.688, 13.234], [9.087, 4.153, 12.581], [9.912, 2.078, 6.205], [6.963, 6.157, 6.149], [6.454, 3.803, 11.025], [0.806, 4.613, 9.402], [3.625, 4.202, 6.25], [1.872, 6.428, 7.65], [2.071, 8.803, 12.318], [7.808, 8.424, 9.486], [3.878, 9.356, 10.427], [5.8, 4.673, 9.84], [2.473, 2.043, 13.18], [3.558, 1.579, 8.019], [3.666, 2.724, 5.561], [9.177, 3.964, 10.972], [5.174, 9.755, 9.546], [4.139, 0.05, 12.674], [4.324, 0.111, 5.945], [2.386, 6.914, 6.166], [5.187, 4.408, 6.618], [7.48, 7.823, 8.052], [8.7, 7.15, 11.983], [4.714, 9.126, 6.49], [2.556, 3.998, 7.474], [9.83, 8.283, 12.362], [9.644, 3.473, 16.529], [6.135, 3.807, 12.609], [3.143, 8.82, 17.49], [6.7, 4.818, 6.995], [1.29, 4.928, 7.885], [10.251, 3.315, 13.313], [8.767, 9.715, 9.327], [6.232, 5.91, 25.099], [0.982, 8.664, 23.338], [2.749, 3.32, 19.868], [0.973, 5.937, 23.147], [9.8, 7.358, 21.246], [7.551, 4.958, 19.332], [2.95, 6.164, 16.594], [4.485, 8.666, 23.326], [4.484, 0.691, 23.142], [6.232, 0.66, 25.094], [6.114, 2.948, 18.31], [2.729, 5.912, 25.093], [9.734, 9.784, 23.636], [7.98, 1.947, 24.731], [4.484, 9.425, 19.766], [7.98, 7.196, 24.728], [1.002, 0.761, 21.027], [2.662, 9.933, 21.458], [1.039, 4.55, 19.699], [4.482, 1.949, 24.725], [4.48, 3.415, 23.336], [4.378, 0.586, 21.014], [9.553, 3.028, 18.114], [9.731, 8.349, 25.163], [1.143, 9.958, 19.342], [8.062, 0.47, 20.89], [6.229, 8.352, 25.15], [7.596, 6.051, 17.407], [4.481, 7.201, 24.72], [8.89, 9.795, 14.669], [6.229, 3.101, 25.16], [9.929, 1.989, 21.4], [0.977, 3.412, 23.335], [9.728, 5.907, 25.099], [7.987, 8.661, 23.338], [9.843, 8.677, 19.6], [9.727, 4.531, 23.628], [9.728, 3.099, 25.156], [10.014, 9.438, 17.224], [9.575, 4.882, 21.391], [8.004, 6.456, 20.887], [2.728, 4.532, 23.628], [9.87, 9.942, 21.46], [2.735, 8.351, 25.15], [2.658, 8.548, 19.778], [9.735, 0.659, 25.108], [9.843, 3.39, 20.062], [3.877, 1.533, 19.172], [2.729, 3.1, 25.156], [2.734, 9.784, 23.625], [7.987, 0.685, 23.15], [4.482, 5.936, 23.143], [6.088, 7.219, 20.704], [0.98, 1.948, 24.728], [2.736, 0.66, 25.092], [2.688, 1.988, 21.336], [0.987, 7.392, 19.397], [6.214, 10.317, 21.58], [4.416, 6.061, 20.996], [6.231, 4.533, 23.63], [7.978, 3.408, 23.336], [0.978, 7.198, 24.727], [2.771, 4.714, 21.472], [6.316, 4.814, 21.469], [7.979, 5.936, 23.147], [0.973, 6.129, 21.016], [2.724, 7.269, 21.358], [2.992, 4.024, 14.883], [0.977, 0.689, 23.147], [6.19, 7.821, 17.884], [6.238, 9.784, 23.625], [0.012, 1.035, 17.827], [5.777, 5.458, 16.947], [2.902, 3.549, 17.583], [9.955, 1.959, 16.057], [2.36, 4.565, 16.307], [8.505, 4.569, 16.362], [8.735, 7.022, 18.871], [7.839, 2.57, 20.31], [6.615, 0.248, 19.062], [3.759, 6.843, 19.166], [4.57, 4.434, 19.668], [1.855, 0.658, 16.7], [1.037, 2.062, 19.326], [7.917, 8.911, 20.293], [5.391, 1.209, 18.194], [4.746, 0.514, 16.565], [4.71, 6.704, 17.645], [3.215, 10.142, 16.384], [0.262, 0.216, 12.628], [9.253, 0.392, 19.164], [6.335, 3.581, 19.954], [9.57, 8.66, 15.667], [0.763, 1.98, 12.486], [0.48, 8.065, 14.992], [5.513, 2.393, 20.957], [5.101, 2.581, 12.941], [3.13, 9.51, 14.863], [6.239, 8.828, 19.458], [8.429, 7.373, 15.988]]}, "run_times": ["melt and quench of 2 cells with the learned potential PET-MAD, 64 runs (172 atoms): 3,094 to 6,171 s each on 4 vCPUs (AMD EPYC, Intel Xeon).", "r²SCAN relaxation, 128 runs (172 atoms): 133 to 1,219 s each on 16 vCPUs (AMD EPYC, Intel Xeon).", "HSE06 single point, 4 runs (172 atoms): 680 to 1,584 s each on 16 vCPUs (AMD EPYC, Intel Xeon)."]}